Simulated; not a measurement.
{"formula": "Tl2Pt2O7", "space_group": "Fd-3m", "property": "band gap under pressure", "method": {"name": "r²SCAN, from cells of slightly less and more volume with the shape and atoms relaxed, at 0 K", "program": "dft", "known_error": "In our tests of r²SCAN on nine mostly stiff crystals without moments, the gap's dE/d ln V was on average 1.0 eV from the measured one and its dE/dP 7 meV per GPa, though a soft crystal's error per GPa can be many times that."}, "notes": ["The slopes leave out spin–orbit coupling, which can change them.", "The remaining notes are on the crystal's structure and ground state.", "With spin–orbit coupling a gap in r²SCAN is usually too narrow, so it needn't be nearer the real one than the gap without."], "caution": "The crystal's structure or ground state is in some doubt; see the notes after the results.", "values": {"gap_slope_with_pressure_meV_per_GPa": 25.2, "gap_slope_with_log_volume_eV": -5.0, "least_direct_gap_slope_with_log_volume_eV": -5.0, "hydrostatic_bulk_modulus_GPa": 199}, "structure": {"origin_choice": 2, "cell": {"a": 10.188}, "sites": [["Tl", "16c", 0, 0, 0], ["Pt", "16d", 0.5, 0.5, 0.5], ["O", "8a", 0.125, 0.125, 0.125], ["O", "48f", 0.4153, 0.125, 0.125]], "relaxed_in": "r²SCAN", "starting_structure": "a calculated one from the Materials Project"}, "ground_state": {"method": "r²SCAN", "program": "dft", "energy_above_hull_meV_per_atom": 0, "band_gap_eV": 1.06, "band_gap_with_spin_orbit_eV": 0.85, "magnetic_order": "none"}, "notes_on_the_results": {"notes": ["With 2% less and more volume (steps of 0.02 in ln V), and the shape and atoms relaxed, the pressure changes by +4.18 and −3.77 GPa, which is a bulk modulus of 199 GPa.", "The r²SCAN gap changes by +102 meV when squeezed and by −98 meV when stretched, so dE/d ln V is −5.00 eV and dE/dP is 25.2 meV per GPa.", "The gap stays direct, so the least direct gap has nearly the same slope.", "The remaining notes are on the crystal's structure and ground state.", "In our tests on compounds of Rh, Ir, Pd, Pt or Au with oxygen or a halogen, so narrow a gap in r²SCAN was typically 45 to 65% narrower than HSE06's, which may itself be too wide."]}, "run_times": {"this_property": ["r²SCAN relaxation in a fixed cell, 3 runs (22 atoms, 5×5×5 k-mesh): from 6 s (1 step) to 10 s (3 steps) on 16 vCPUs (AMD EPYC), summing to 24 s.", "r²SCAN single point with band energies, 3 runs (22 atoms, bands at 8 k-points): from 8 s (4×4×4 k-mesh) to 13 s (5×5×5 k-mesh) on 4 vCPUs (AMD EPYC), summing to 33 s.", "Together these used 8.6 vCPU-minutes."]}}